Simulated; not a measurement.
{"material": "Ti₃Ir on AlGaSb₂(001)", "family": "metallic compounds on III–V and II–VI semiconductors", "design": {"semiconductor": "AlGaSb2", "face": "(001)", "contact": "Ti3Ir"}, "name": "Ti₃Ir on AlGaSb₂(001)", "semiconductor": "AlGaSb2", "semiconductor_face": "(001)", "contact": "Ti3Ir", "contact_structure": "relaxed from COD 1537950", "contact_space_group": "Pm-3n", "spin": "none, so any magnetic order is left out", "terminating_element": null, "segregated_element": null, "method": "Periodic cells of alternating semiconductor and contact, each with two interfaces and its own orientation of the contact, which takes the strain. The learned potential PET-MAD chose each cell's endings and arrangement. Our DFT code then relaxed all but the semiconductor's middle in r²SCAN (PAW, 480 eV). A barrier joins r²SCAN's Fermi level to the bulk's HSE06 band edges through the electrostatic potential in that middle, with spin–orbit coupling in the valence edge. It and the interface energy are means of the cell's two interfaces. The interface energy is against the bulk semiconductor and the strained contact, whose strain energy is the learned potential's, at the chemical potentials given, which are in the middle of any range that is left free, and against the pure element for any added atoms. That with no reservoir has each cell at the potentials that favour it least, of those that the two crystals allow with the difference between the two mixed elements held as given. A relaxation has settled once its forces are under 0.12 eV/Å and the next step promises under 0.03 eV, or once they are under 0.35 eV/Å and two steps have gained under 0.03 eV.", "check_against_measurements": {"summary": "This method failed its comparison with measurements on such contacts. Against 47 published barriers of cleanly laid contacts on III–V crystals, nearly all pure metals and two on an antimony-covered face, it was 0.30 eV off (root mean square), and 0.19 eV too low on average. The difference between two contacts on one crystal was 0.22 eV off, which is worse than the 0.17 eV of predicting none, though the difference between two semiconductors under one metal did beat that. These compounds, the ordered alloys and interface energies are unchecked. So these values are this method's, and aren't known to be a real contact's.", "properties": {}}, "notes": ["with one cell, the barrier is that of the arrangement found, and another search could give a different one", "every interface is clean and at 0 K; the search lets the outer 3 to 4 Å of each crystal mix, which for a reactive metal can take up most or all of the contact, as that may be only 11 Å thick", "the search is short and can miss the lowest arrangement, and the barriers have no image lowering or band bending", "the k-mesh is shifted to leave out the zone's centre, so states at a band's very edge aren't sampled; a negative barrier means that the Fermi level lies in the band, and its size is rough", "VASP supplied the band edges' small steps from the k-mesh to the true extrema, and the spin–orbit shift", "the two mixed elements' chemical potentials differ as the energies of formation of AlSb and GaSb do, or as nearly as the contact allows", "AlGaSb₂ is an ordered crystal, which stands for the alloy with equal parts", "a parent compound's calculated gap is 0.2 to 0.4 eV too narrow, so this crystal's is probably narrower than the real alloy's"], "caution": "Some of these results are doubtful; see the notes after them.", "electron_barrier_eV": 0.53, "hole_barrier_eV": 0.32, "hse06_band_gap_eV": 0.85, "interface_energy_J_per_m2": 0.6, "interface_energy_with_no_reservoir_J_per_m2": 0.77, "values_are": "means over the cells", "cells_without_a_result": 0, "barrier_standard_error_eV": 0.14, "barrier_standard_error_is": "from the 0.14 eV by which such a contact's cells usually scatter", "chemical_potentials_against_the_elements_eV": {"Al": -0.3, "Ga": -0.23, "Sb": -0.23, "Ti": -0.41, "Ir": -1.24}, "cells": [{"contact_face": "(100)", "contact_strains_percent": [-2.5, -2.5], "area_angstrom2": 95.0, "formula": "Al20Ga20Ir22Sb45Ti64", "electron_barrier_eV": 0.53, "hole_barrier_eV": 0.32, "interface_energy_J_per_m2": 0.6, "rough_electron_barriers_at_the_semiconductors_upper_and_lower_faces_from_the_field_in_its_middle_eV": [0.42, 0.64], "k_mesh": [4, 4, 1], "largest_force_eV_per_angstrom": 0.074, "relaxation_settled": true, "thickest_mixed_layer_angstrom": 0.6, "contact_atoms": 86, "contact_atoms_over_3.6_angstrom_from_the_semiconductors": 51, "structure_from_the_learned_potential": {"lattice_angstrom": [[4.358, 8.716, 0.0], [-8.716, 4.358, 0.0], [-3.879, 2.923, 39.208]], "species": ["Ti", "Ti", "Ti", "Ti", "Ti", "Ti", "Ti", "Ir", "Ir", "Ir", "Ti", "Ir", "Ti", "Ti", "Ti", "Sb", "Sb", "Ti", "Ti", "Sb", "Sb", "Al", "Al", "Al", "Al", "Sb", "Al", "Sb", "Sb", "Sb", "Sb", "Sb", "Ga", "Ga", "Ga", "Ga", "Ga", "Sb", "Sb", "Sb", "Sb", "Sb", "Al", "Al", "Al", "Al", "Al", "Sb", "Sb", "Sb", "Sb", "Sb", "Ga", "Ga", "Ga", "Ga", "Ga", "Sb", "Sb", "Sb", "Sb", "Sb", "Al", "Al", "Al", "Al", "Al", "Sb", "Sb", "Sb", "Sb", "Sb", "Ga", "Ga", "Ga", "Ga", "Ga", "Sb", "Sb", "Sb", "Sb", "Sb", "Al", "Al", "Al", "Al", "Al", "Sb", "Sb", "Sb", "Sb", "Sb", "Ga", "Ga", "Ga", "Ga", "Ga", "Ti", "Ti", "Sb", "Sb", "Sb", "Ir", "Sb", "Ir", "Sb", "Ti", "Ti", "Ti", "Ti", "Ti", "Ti", "Ir", "Ti", "Ti", "Ti", "Ti", "Ir", "Ti", "Ti", "Ti", "Ir", "Ir", "Ti", "Ti", "Ti", "Ti", "Ti", "Ti", "Ti", "Ti", "Ir", "Ir", "Ir", "Ir", "Ti", "Ti", "Ti", "Ti", "Ti", "Ti", "Ti", "Ti", "Ir", "Ir", "Ir", "Ir", "Ti", "Ti", "Ti", "Ti", "Ti", "Ti", "Ti", "Ti", "Ti", "Ti", "Ti", "Ti", "Ti", "Ti", "Ti", "Ti", "Ir", "Ir", "Ir", "Ir", "Ti", "Ti", "Ti", "Ti"], "cartesian_positions_angstrom": [[1.807, 9.928, -15.091], [-2.478, 12.011, -15.064], [-0.264, 5.489, -15.005], [-4.788, 7.769, -14.992], [-0.919, 9.715, -13.939], [-4.109, 3.545, -13.924], [-2.511, 6.655, -13.999], [-1.458, 3.547, -13.851], [0.621, 7.6, -13.788], [-3.574, 9.666, -13.788], [3.489, 7.704, -13.759], [-5.67, 5.668, -13.734], [0.202, 1.2, -13.754], [2.375, 5.569, -13.704], [1.27, 3.322, -13.662], [1.735, 9.87, -12.392], [-6.79, 3.438, -12.373], [-0.409, 5.735, -12.163], [-4.662, 7.517, -12.152], [-2.056, 8.398, -11.714], [-2.949, 4.793, -11.754], [-4.613, 10.38, -11.586], [-0.582, 2.905, -11.548], [1.755, 7.312, -11.444], [-6.822, 6.025, -11.272], [1.845, 4.453, -11.086], [-1.8, 10.642, -10.167], [-4.506, 6.44, -9.456], [-0.098, 6.69, -9.4], [0.121, 2.168, -9.122], [-3.786, 2.218, -9.213], [-4.189, 10.81, -9.0], [-4.372, 4.322, -7.739], [-4.383, 8.523, -7.689], [-0.021, 0.008, -7.65], [0.041, 4.478, -7.738], [-0.008, 8.817, -7.722], [-6.537, 4.358, -6.152], [2.179, 4.358, -6.152], [2.179, 8.716, -6.152], [-2.179, 4.358, -6.152], [-2.179, 8.716, -6.152], [-2.179, 10.896, -4.608], [-6.537, 6.537, -4.608], [2.179, 6.537, -4.608], [-2.179, 2.179, -4.608], [-2.179, 6.537, -4.608], [-4.358, 2.179, -3.064], [-4.358, 6.537, -3.064], [-4.358, 10.896, -3.064], [0.0, 2.179, -3.064], [0.0, 6.537, -3.064], [-4.358, 4.358, -1.532], [-4.358, 8.716, -1.532], [0.0, 0.0, -1.532], [0.0, 4.358, -1.532], [0.0, 8.716, -1.532], [-6.537, 4.358, 0.0], [2.179, 4.358, 0.0], [2.179, 8.716, 0.0], [-2.179, 4.358, 0.0], [-2.179, 8.716, 0.0], [-2.179, 10.896, 1.544], [-6.537, 6.537, 1.544], [2.179, 6.537, 1.544], [-2.179, 2.179, 1.544], [-2.179, 6.537, 1.544], [-4.358, 2.179, 3.088], [-4.358, 6.537, 3.088], [-4.358, 10.896, 3.088], [0.0, 2.179, 3.088], [0.0, 6.537, 3.088], [-4.358, 4.358, 4.62], [-4.358, 8.716, 4.62], [0.0, 0.0, 4.62], [0.0, 4.358, 4.62], [0.0, 8.716, 4.62], [-6.537, 4.358, 6.152], [2.179, 4.358, 6.152], [2.179, 8.716, 6.152], [-2.179, 4.358, 6.152], [-2.179, 8.716, 6.152], [-2.199, 10.862, 7.649], [-6.619, 6.552, 7.762], [2.23, 6.554, 7.659], [-2.082, 2.186, 7.724], [-2.265, 6.53, 7.66], [-0.021, 6.642, 9.014], [-0.003, 10.826, 9.098], [-4.325, 10.778, 9.27], [-4.398, 6.571, 9.317], [-0.018, 2.299, 9.502], [-5.304, 4.209, 10.379], [-7.762, 4.268, 10.541], [0.723, 4.774, 10.651], [-0.12, 8.693, 10.738], [-4.677, 8.692, 11.035], [-4.258, 5.926, 12.304], [-4.359, 11.095, 12.404], [1.92, 8.086, 12.453], [-1.825, 6.895, 12.458], [-3.655, 3.294, 12.482], [2.144, 5.258, 12.621], [-1.873, 10.01, 12.682], [-0.076, 0.776, 12.693], [-6.765, 6.945, 12.76], [-0.886, 4.02, 12.881], [-6.427, 4.122, 13.429], [-4.189, 8.411, 13.657], [-2.048, 1.761, 13.948], [0.283, 6.296, 13.972], [4.002, 8.422, 15.037], [-5.287, 6.256, 15.05], [2.918, 6.211, 15.124], [-0.423, 10.696, 15.101], [-1.479, 8.455, 15.124], [-2.544, 6.268, 15.154], [-3.151, 10.661, 15.08], [-3.672, 4.135, 15.155], [1.788, 4.111, 15.198], [0.629, 1.896, 15.188], [1.237, 8.444, 15.217], [-0.942, 4.08, 15.33], [-6.392, 4.113, 16.276], [-2.053, 1.922, 16.504], [-4.188, 8.42, 16.334], [0.153, 6.26, 16.515], [-4.248, 5.735, 17.665], [0.149, 3.532, 17.772], [-2.038, 10.106, 17.651], [2.326, 7.917, 17.69], [-4.246, 3.022, 17.694], [0.161, 0.805, 17.696], [-2.051, 7.376, 17.689], [2.351, 5.176, 17.695], [-6.384, 6.794, 17.684], [-2.065, 4.645, 17.77], [-4.177, 11.173, 17.627], [0.131, 9.005, 17.7], [-6.398, 4.092, 18.976], [-2.045, 1.908, 19.024], [-4.21, 8.455, 18.945], [0.126, 6.288, 18.991], [-5.304, 6.277, 20.268], [-0.954, 4.098, 20.297], [-3.122, 10.636, 20.257], [1.227, 8.456, 20.282], [-3.687, 4.092, 20.31], [0.688, 1.908, 20.31], [-1.501, 8.466, 20.277], [2.875, 6.283, 20.219], [-2.596, 6.283, 20.289], [1.78, 4.093, 20.253], [-0.411, 10.649, 20.3], [3.964, 8.455, 20.276], [-6.407, 4.11, 21.564], [-2.034, 1.904, 21.57], [-4.183, 8.441, 21.528], [0.102, 6.294, 21.536], [-4.224, 5.726, 22.878], [0.136, 3.614, 22.882], [-2.046, 10.12, 22.889], [2.288, 7.86, 22.868], [-4.216, 3.006, 22.89], [0.139, 0.826, 22.876], [-2.038, 7.371, 22.879], [2.319, 5.187, 22.675], [-6.372, 6.87, 22.878], [-2.039, 4.612, 22.909], [-4.222, 11.123, 22.847], [0.152, 9.006, 22.892]]}, "structure_relaxed_in_r2scan": {"lattice_angstrom": [[4.358, 8.716, 0.0], [-8.716, 4.358, 0.0], [-3.885, 2.934, 39.205]], "species": ["Ti", "Ti", "Ti", "Ti", "Ti", "Ti", "Ti", "Ir", "Ir", "Ir", "Ti", "Ir", "Ti", "Ti", "Ti", "Sb", "Sb", "Ti", "Ti", "Sb", "Sb", "Al", "Al", "Al", "Al", "Sb", "Al", "Sb", "Sb", "Sb", "Sb", "Sb", "Ga", "Ga", "Ga", "Ga", "Ga", "Sb", "Sb", "Sb", "Sb", "Sb", "Al", "Al", "Al", "Al", "Al", "Sb", "Sb", "Sb", "Sb", "Sb", "Ga", "Ga", "Ga", "Ga", "Ga", "Sb", "Sb", "Sb", "Sb", "Sb", "Al", "Al", "Al", "Al", "Al", "Sb", "Sb", "Sb", "Sb", "Sb", "Ga", "Ga", "Ga", "Ga", "Ga", "Sb", "Sb", "Sb", "Sb", "Sb", "Al", "Al", "Al", "Al", "Al", "Sb", "Sb", "Sb", "Sb", "Sb", "Ga", "Ga", "Ga", "Ga", "Ga", "Ti", "Ti", "Sb", "Sb", "Sb", "Ir", "Sb", "Ir", "Sb", "Ti", "Ti", "Ti", "Ti", "Ti", "Ti", "Ir", "Ti", "Ti", "Ti", "Ti", "Ir", "Ti", "Ti", "Ti", "Ir", "Ir", "Ti", "Ti", "Ti", "Ti", "Ti", "Ti", "Ti", "Ti", "Ir", "Ir", "Ir", "Ir", "Ti", "Ti", "Ti", "Ti", "Ti", "Ti", "Ti", "Ti", "Ir", "Ir", "Ir", "Ir", "Ti", "Ti", "Ti", "Ti", "Ti", "Ti", "Ti", "Ti", "Ti", "Ti", "Ti", "Ti", "Ti", "Ti", "Ti", "Ti", "Ir", "Ir", "Ir", "Ir", "Ti", "Ti", "Ti", "Ti"], "cartesian_positions_angstrom": [[1.825, 9.934, -15.063], [-2.479, 11.962, -15.027], [-0.267, 5.491, -14.986], [-4.779, 7.756, -14.943], [-0.912, 9.691, -13.925], [-4.112, 3.504, -13.903], [-2.47, 6.711, -13.968], [-1.469, 3.58, -13.87], [0.641, 7.615, -13.79], [-3.585, 9.668, -13.779], [3.504, 7.707, -13.796], [-5.646, 5.632, -13.699], [0.22, 1.184, -13.754], [2.356, 5.55, -13.717], [1.287, 3.314, -13.682], [1.731, 9.874, -12.374], [-6.758, 3.408, -12.355], [-0.421, 5.743, -12.188], [-4.673, 7.523, -12.144], [-2.081, 8.398, -11.659], [-2.995, 4.843, -11.734], [-4.64, 10.388, -11.568], [-0.58, 2.93, -11.582], [1.75, 7.312, -11.461], [-6.852, 6.037, -11.313], [1.814, 4.447, -11.081], [-1.775, 10.636, -10.134], [-4.569, 6.429, -9.44], [-0.099, 6.686, -9.396], [0.084, 2.186, -9.146], [-3.764, 2.232, -9.186], [-4.164, 10.804, -9.004], [-4.372, 4.318, -7.719], [-4.379, 8.515, -7.688], [-0.013, 0.009, -7.647], [0.034, 4.483, -7.734], [0.005, 8.82, -7.714], [-6.537, 4.358, -6.152], [2.179, 4.358, -6.152], [2.179, 8.716, -6.152], [-2.179, 4.358, -6.152], [-2.179, 8.716, -6.152], [-2.179, 10.896, -4.608], [-6.537, 6.537, -4.608], [2.179, 6.537, -4.608], [-2.179, 2.179, -4.608], [-2.179, 6.537, -4.608], [-4.358, 2.179, -3.064], [-4.358, 6.537, -3.064], [-4.358, 10.896, -3.064], [0.0, 2.179, -3.064], [0.0, 6.537, -3.064], [-4.358, 4.358, -1.532], [-4.358, 8.716, -1.532], [0.0, 0.0, -1.532], [0.0, 4.358, -1.532], [0.0, 8.716, -1.532], [-6.537, 4.358, 0.0], [2.179, 4.358, 0.0], [2.179, 8.716, 0.0], [-2.179, 4.358, 0.0], [-2.179, 8.716, 0.0], [-2.179, 10.896, 1.544], [-6.537, 6.537, 1.544], [2.179, 6.537, 1.544], [-2.179, 2.179, 1.544], [-2.179, 6.537, 1.544], [-4.358, 2.179, 3.088], [-4.358, 6.537, 3.088], [-4.358, 10.896, 3.088], [0.0, 2.179, 3.088], [0.0, 6.537, 3.088], [-4.358, 4.358, 4.62], [-4.358, 8.716, 4.62], [0.0, 0.0, 4.62], [0.0, 4.358, 4.62], [0.0, 8.716, 4.62], [-6.537, 4.358, 6.152], [2.179, 4.358, 6.152], [2.179, 8.716, 6.152], [-2.179, 4.358, 6.152], [-2.179, 8.716, 6.152], [-2.175, 10.861, 7.65], [-6.572, 6.554, 7.714], [2.28, 6.556, 7.672], [-2.078, 2.183, 7.734], [-2.222, 6.534, 7.673], [0.026, 6.623, 9.036], [-0.003, 10.776, 9.136], [-4.274, 10.822, 9.291], [-4.388, 6.552, 9.294], [0.068, 2.294, 9.407], [-5.318, 4.178, 10.374], [-7.802, 4.356, 10.594], [0.823, 4.703, 10.616], [-0.164, 8.63, 10.792], [-4.772, 8.671, 10.97], [-4.339, 5.996, 12.216], [-4.369, 11.083, 12.366], [1.871, 8.072, 12.489], [-1.869, 6.849, 12.447], [-3.64, 3.415, 12.521], [2.168, 5.249, 12.64], [-1.892, 10.038, 12.738], [-0.054, 0.645, 12.843], [-6.823, 6.923, 12.782], [-0.819, 3.988, 12.896], [-6.412, 4.129, 13.489], [-4.225, 8.411, 13.612], [-2.072, 1.736, 13.917], [0.28, 6.262, 13.916], [3.985, 8.424, 15.163], [-5.312, 6.286, 15.055], [2.891, 6.198, 15.188], [-0.407, 10.678, 15.177], [-1.486, 8.425, 15.196], [-2.571, 6.252, 15.206], [-3.178, 10.668, 15.091], [-3.679, 4.163, 15.266], [1.754, 4.106, 15.229], [0.601, 1.888, 15.266], [1.207, 8.432, 15.218], [-0.954, 4.085, 15.329], [-6.372, 4.13, 16.315], [-2.072, 1.952, 16.483], [-4.202, 8.427, 16.332], [0.138, 6.236, 16.488], [-4.232, 5.762, 17.718], [0.113, 3.544, 17.812], [-2.042, 10.125, 17.691], [2.311, 7.909, 17.696], [-4.266, 3.027, 17.729], [0.138, 0.823, 17.739], [-2.059, 7.394, 17.725], [2.336, 5.172, 17.728], [-6.387, 6.824, 17.728], [-2.09, 4.666, 17.815], [-4.199, 11.178, 17.639], [0.114, 8.996, 17.738], [-6.425, 4.114, 18.984], [-2.084, 1.903, 19.033], [-4.197, 8.478, 18.978], [0.109, 6.315, 19.027], [-5.307, 6.28, 20.299], [-0.99, 4.099, 20.337], [-3.135, 10.655, 20.285], [1.21, 8.459, 20.304], [-3.712, 4.09, 20.33], [0.666, 1.932, 20.332], [-1.497, 8.487, 20.326], [2.855, 6.277, 20.214], [-2.598, 6.297, 20.334], [1.762, 4.087, 20.288], [-0.439, 10.656, 20.325], [3.928, 8.45, 20.27], [-6.423, 4.138, 21.599], [-2.071, 1.912, 21.619], [-4.212, 8.454, 21.57], [0.092, 6.272, 21.601], [-4.222, 5.736, 22.925], [0.115, 3.584, 22.887], [-2.054, 10.14, 22.926], [2.283, 7.842, 22.85], [-4.228, 3.014, 22.941], [0.124, 0.829, 22.88], [-2.045, 7.375, 22.924], [2.298, 5.181, 22.727], [-6.393, 6.887, 22.863], [-2.039, 4.599, 22.958], [-4.231, 11.162, 22.811], [0.135, 9.0, 22.915]]}}], "notes_on_the_results": {"notes": ["in cell 1 the two interfaces together are rich in the semiconductor's anions, as the search could choose among a face's endings and add atoms; a real contact with fewer to draw on could have another barrier", "the search could add or remove atoms at the chemical potentials given, as if from a reservoir, and the interface energy includes what that gained; had the two crystals been their only source, with pure elements left over or the alloy's proportions shifted, the same cells would give 0.77 J/m², or less if those elements reacted in turn", "along (001) this ordered alloy is a stack of pure planes, and the search tried only three of each face's four endings, so which parent compound's layer meets the contact, and a surplus of up to a plane, may come from that limit or from only a slight preference"]}, "run_times": ["structure search with the learned potential PET-MAD (171 atoms): 1,231 s on 16 vCPUs (AMD EPYC).", "r²SCAN relaxation in our DFT code (171 atoms): 523 s on 16 vCPUs (Intel Xeon).", "r²SCAN single point in our DFT code (171 atoms): 996 s on 60 vCPUs (Intel Xeon)."]}